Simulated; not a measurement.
{"formula": "MnInBr2Cl", "space_group": "P2_1/m", "property": "electric field gradients and quadrupole couplings", "method": {"name": "r²SCAN+U+rVV10 (U = 1.7 eV on Mn)", "program": "dft", "known_error": "In our tests on 74 crystals, none a known magnet or with a U, 83 quadrupole couplings lay typically 10% from the measured ones, but small ones can be far off, and in four salts with nearly degenerate d orbitals Fe's Mössbauer splittings were mostly 1.6 to 3 times too large."}, "notes": ["The gradients are for atoms at rest. Vzz is the tensor's principal value of largest size. A coupling is the size of eQVzz/h, for the isotope's tabulated quadrupole moment Q (Stone, IAEA, INDC(NDS)-0833, 2021). A site's number counts its element's sites in the structure's order.", "Spin–orbit coupling is left out, which can move the gradients at and beside In. In our tests it moved some heavy elements' by next to nothing, and Bi's in Bi₂Se₃ by over half.", "The gradients are those of the magnetic state, whose order, uneven filling of the orbitals or slight distortion can give a site a gradient or an asymmetry that the structure's symmetry forbids. Where it makes a site's atoms differ, the largest is given. An NQR line leaves out the hyperfine field of that order, which would split it.", "The remaining notes are on the crystal's structure and ground state.", "In our tests on five chlorides and bromides, the gap in r²SCAN with a U was up to 1.5 eV too narrow.", "r²SCAN+U+rVV10 can choose the wrong magnetic order, or give one to a crystal that really has none."], "values": {"sites": {"Mn": {"Vzz_1e21_V_per_m2": 0.85, "asymmetry": 0.53, "isotope": "55Mn", "quadrupole_coupling_size_MHz": 6.8, "highest_NQR_line_MHz": 1.95}, "In": {"Vzz_1e21_V_per_m2": -3.21, "asymmetry": 0.3, "isotope": "115In", "quadrupole_coupling_size_MHz": 59.8, "highest_NQR_line_MHz": 9.9}, "Br1": {"Vzz_1e21_V_per_m2": 2.28, "asymmetry": 0.39, "isotope": "79Br", "quadrupole_coupling_size_MHz": 17.0, "highest_NQR_line_MHz": 8.73}, "Br2": {"Vzz_1e21_V_per_m2": -11.1, "asymmetry": 0.56, "isotope": "79Br", "quadrupole_coupling_size_MHz": 82.6, "highest_NQR_line_MHz": 43.4}, "Cl": {"Vzz_1e21_V_per_m2": 6.25, "asymmetry": 0.24, "Vzz_axis": "towards a neighbouring Mn", "isotope": "35Cl", "quadrupole_coupling_size_MHz": 12.4, "highest_NQR_line_MHz": 6.24}}}, "structure": {"cell": {"a": 8.622, "b": 3.933, "c": 8.91, "beta": 104.28}, "sites": [["Mn", "2e", 0.1761, 0.25, 0.1399], ["In", "2e", 0.6434, 0.25, 0.3251], ["Br", "2e", 0.0322, 0.25, 0.8266], ["Br", "2e", 0.6328, 0.25, 0.9106], ["Cl", "2e", 0.3207, 0.25, 0.4166]], "relaxed_in": "r²SCAN+U+rVV10 (U = 1.7 eV on Mn)", "starting_structure": "a calculated one from the Alexandria database"}, "ground_state": {"method": "r²SCAN+U+rVV10", "program": "dft", "energy_above_hull_meV_per_atom": 45, "magnetic_order": "antiferromagnetic"}, "notes_on_the_results": {"notes": ["By Löwdin's projections, Cl's p orbital along the axis of Vzz holds 1.79 electrons, and the two across it 1.86 each on average. These counts move charge from anions to cations, so they compare only between sites with like neighbours, and to about 0.03 electron. In our tests an imbalance of under 0.2 electron followed the gradient poorly."]}, "run_times": {"this_property": ["r²SCAN+U+rVV10 single point with electric field gradients (20 atoms, 80 k-points, spin-polarised): 70 s on 16 vCPUs (Intel Xeon).", "r²SCAN+U+rVV10 single point (20 atoms, 80 k-points, spin-polarised): 1.8 min on 16 vCPUs (Intel Xeon).", "Together these used 47 vCPU-minutes."]}}